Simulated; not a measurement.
{"formula": "CsLuFeS3", "space_group": "Cmcm", "property": "refractive index and optical absorption", "method": {"name": "r²SCAN+rVV10 by independent particles, moved to HSE06's gap, without excitons, local fields, phonons or spin–orbit coupling", "program": "dft", "known_error": "We have no test on magnets, and in our tests on 54 other crystals with direct gaps over 1.2 eV, it missed the refractive index measured below the gap by 3% on average."}, "notes": ["HSE06 can open a false gap in a magnetic chalcogenide, pnictide or intermetallic compound of V, Cr, Fe, Co or Ni that is really a metal, or make a real gap far too wide: in one of our tests three times the measured one.", "The onsets share the error of HSE06's gap. In our tests on 44 magnetic insulators of 3d metals, HSE06 missed the measured gap, mostly an edge of absorption, by 0.7 eV on average, and was usually too wide.", "The remaining notes are on the crystal's structure and ground state.", "r²SCAN's large moments can open a gap in a chalcogenide or pnictide of Fe, Co or Ni that is really a metal, as FeSe is, though a real gap may also be over twice as wide.", "r²SCAN+rVV10 can choose the wrong magnetic order, or give one to a crystal that really has none.", "r²SCAN puts the magnetic metals Cr, Fe and Co too low in energy beside many of their compounds, so this crystal's energy above the hull may be too high."], "caution": "Some of these results are doubtful; see the notes after them.", "values": {"refractive_index_at_long_wavelengths": 2.29, "electronic_permittivity": 5.27, "refractive_index_at_589_nm": 2.91, "refractive_index_at_589_nm_by_polarisation": {"along a": 3.62, "along b": 2.11, "along c": 3.02}, "birefringence_at_long_wavelengths": 0.372, "birefringence_at_589_nm": 1.51, "abbe_number": null, "onset_of_direct_absorption_at_1_per_μm_eV": 2.03, "onset_above_band_gap_eV": 0.0, "onset_of_direct_absorption_at_10_per_μm_eV": 2.08, "direct_absorption_at_589_nm_per_μm": 13, "efficiency_of_an_ideal_solar_cell_0.5_μm_thick_by_direct_absorption_percent": 21.9}, "structure": {"cell": {"a": 3.919, "b": 15.396, "c": 10.202}, "sites": [["Cs", "4c", 0, 0.2589, 0.25], ["Lu", "4a", 0, 0, 0], ["Fe", "4c", 0, 0.531, 0.25], ["S", "4c", 0, 0.9462, 0.25], ["S", "8f", 0, 0.3878, 0.5605]], "relaxed_in": "r²SCAN+rVV10", "starting_structure": "a calculated one from the Open Quantum Materials Database"}, "ground_state": {"method": "r²SCAN+rVV10", "program": "dft", "energy_above_hull_meV_per_atom": 25, "magnetic_order": "antiferromagnetic"}, "notes_on_the_results": {"notes": ["Every transition is moved up by 1.79 eV, which makes the least direct gap 2.03 eV, as in HSE06. That is also its band gap.", "The transition across r²SCAN+rVV10's least direct gap is weak: its Kane energy 2|p|²/m is 0.12 eV, as a mean over polarisations (0.35 along a, 0.00 along b and 0.00 along c). No transition at that point up to 3.0 eV higher has a mean Kane energy of 1 eV. But absorption is strong just above that gap, so the transition across the least direct gap doesn't describe the edge.", "Some polarisation reaches 1 per μm at 2.03 eV, and at 2.79 eV all of them do, a spread of 0.76 eV. By axis, it is first reached at 2.03 eV along a, 2.78 eV along b and 2.10 eV along c.", "Up to 9 eV, the mean ε₂, smoothed by 0.1 eV, has 5 peaks, of which the lowest in energy and the most prominent are 3.6 at 2.6 eV, 1.8 at 3.7 eV, 4.1 at 5.6 eV and 5.1 at 6.7 eV.", "Light of 589 nm lies above the direct gap, so the index there is the real part of a complex one, which we haven't tested and which can change fast with the wavelength. The mean index doesn't rise from 656 nm to 486, where it is 2.61 and 2.53, so it has no Abbe number.", "The mean indices, the absorption, its onsets and the efficiency are from n and k averaged over the three principal polarisations, whose permittivities are the eigenvalues of the complex tensor. The electronic permittivity is the mean of those eigenvalues in the static limit, and so needn't be the mean index squared. At 589 nm the three polarisations have indices of 2.11, 3.02 and 3.62, and coefficients 4πk/λ of 0.08, 1.1 and 38 per μm. Where the polarisations differ much, a real film or powder can be far from their mean, depending on its grains' size and orientation.", "Sunlight (AM1.5G) offers 13.9 mA/cm² above the band gap of 2.03 eV, of which a film 500 nm thick on a mirror, with no reflection at its front, absorbs 13.7. With only the radiative loss of a perfect absorber with that gap, a film's efficiency would be 21.9%. That is as uncertain as the absorption near the edge.", "The shift exceeds the gap that it corrects, so the strength of the absorption near the edge is uncertain. Where that absorption is strong, the index is uncertain too, even at long wavelengths. In a magnet one shift for all transitions is crude, and those within an ion's own shell, which colour many such crystals, are missing."]}, "run_times": {"this_property": ["HSE06 single point with band energies (24 atoms, 12 k-points, bands at 8 k-points, spin-polarised): 60 s on 32 vCPUs (Intel Xeon).", "r²SCAN+rVV10 single point with independent-particle optics (24 atoms, 60 k-points, 30-point k-mesh for the optics, 287 bands, k·p interpolation between the k-points, spin-polarised): 89 s on 16 vCPUs (AMD EPYC).", "r²SCAN+rVV10 single point with independent-particle optics (24 atoms, 60 k-points, 1 k-point for the optics, 71 empty bands, spin-polarised): 1.8 min on 16 vCPUs (Intel Xeon).", "Together these used 85 vCPU-minutes."]}}